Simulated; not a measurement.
{"formula": "MgRu4Sn3", "space_group": "I4/mmm", "property": "Bader charges", "method": {"name": "r²SCAN, with Bader's analysis of the density", "program": "our DFT code", "known_error": "In our tests on over 100 crystals, our DFT code's and VASP's mean charges of an element differed by 0.01 e in the median, and by about 0.3 e at most, in perchlorates, where our DFT code's match a calculation with all the electrons."}, "notes": ["Sites are numbered by element in the order of the structure's list, and are given only where an element's atoms differ by 0.05 e or more.", "A Bader charge is not an oxidation state: in a salt it's usually smaller, and in an alloy it also counts how the atoms share the space.", "Our own script averages the atoms' charges, and gives any maximum of the density on a bond between two like atoms of a non-metal or metalloid to those atoms.", "Electrons between the atoms, as in an electride, count as an atom's unless the density has a maximum there.", "The values leave out spin–orbit coupling."], "caution": "The crystal's structure or ground state is in some doubt; see the notes after the results.", "values": {"mean_charges_e": {"Mg": 1.62, "Ru": -0.85, "Sn": 0.59}, "charges_of_unlike_sites_e": {"Sn1": 0.44, "Sn2": 0.66}, "mean_basin_volumes_Å3": {"Mg": 5.1, "Ru": 18.9, "Sn": 15.6}}, "structure": {"cell": {"a": 4.487, "c": 12.659}, "sites": [["Mg", "2a", 0, 0, 0], ["Ru", "8g", 0, 0.5, 0.1274], ["Sn", "2b", 0, 0, 0.5], ["Sn", "4e", 0, 0, 0.2451]], "relaxed_in": "r²SCAN", "starting_structure": "a calculated one from the Alexandria database"}, "ground_state": {"method": "r²SCAN", "program": "our DFT code", "energy_above_hull_meV_per_atom": 10, "magnetic_order": "none"}, "notes_on_the_results": {"notes": ["The remaining notes are on the crystal's structure and ground state.", "The crystal lies 10 meV per atom above another structure of this formula, one from our own calculations in space group R-3m."]}, "run_times": {"this_property": ["Our DFT code, r²SCAN single point with Bader charges (8 atoms, 800 k-points): 21 s on 4 vCPUs (AMD EPYC)."]}}